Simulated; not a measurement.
{"formula": "YMgRh4Sb2", "space_group": "R-3m", "property": "Mössbauer parameters", "of": {"nucleus": "121Sb"}, "method": {"name": "r²SCAN", "program": "dft", "known_error": "In our tests its isomer shifts missed 16 measured ones by 0.5 mm/s on average, and its quadrupole couplings missed 83 measured ones of various elements, three of them Sb's, by 10% in the median."}, "notes": ["The parameters are for atoms at rest. Velocities are for the γ ray of 37.13 keV. The coupling is eQVzz, for the ground level's tabulated quadrupole moment Q of −543 mb (Stone, IAEA, INDC(NDS)-0833, 2021).", "The isomer shift is against InSb, from the density at the nucleus by a straight line that is fitted to the measured shifts of 16 sites. In our tests that line put InSb itself at +0.47 mm/s, and not at zero. How well it ranks similar crystals hasn't been tested.", "Spin–orbit coupling is left out, which can move the gradients at and beside Sb. In our tests it moved some heavy elements' by next to nothing, and Bi's in Bi₂Se₃ by over half."], "values": {"sites": {"Sb": {"isomer_shift_mm_per_s": 2.85, "quadrupole_coupling_mm_per_s": -5.52, "Vzz_1e21_V_per_m2": 12.6, "asymmetry": 0, "Vzz_axis": "along c (towards a neighbouring Rh)"}}}, "structure": {"cell": {"a": 4.442, "c": 24.512}, "sites": [["Y", "3a", 0, 0, 0], ["Mg", "3b", 0, 0, 0.5], ["Rh", "6c", 0, 0, 0.1312], ["Rh", "6c", 0, 0, 0.3983], ["Sb", "6c", 0, 0, 0.245]], "relaxed_in": "r²SCAN", "starting_structure": "a calculated one from the Alexandria database"}, "ground_state": {"method": "r²SCAN", "program": "dft", "energy_above_hull_meV_per_atom": 77, "magnetic_order": "none"}, "notes_on_the_results": {"notes": ["By Löwdin's projections, Sb's valence shell holds 1.48 s and 3.49 p electrons, of which the p orbital along the axis of Vzz holds 1.14 electrons, and the two across it 1.17 each on average. These counts move charge from anions to cations, so they compare only between sites with like neighbours, and to about 0.03 electron. In our tests an imbalance of under 0.2 electron followed the gradient poorly. In a few test crystals an s electron was worth about −19 mm/s of shift, and a p electron +1."]}, "run_times": {"this_property": ["r²SCAN single point with electric field gradients (8 atoms, 3,200 k-points): 14 s on 16 vCPUs (AMD EPYC).", "r²SCAN single point with electric field gradients (8 atoms, 1,372 k-points): 26 s on 4 vCPUs (AMD EPYC).", "r²SCAN single point (8 atoms, 722 k-points): 24 s on 4 vCPUs (AMD EPYC).", "Together these used 7.1 vCPU-minutes."]}}